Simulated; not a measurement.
{"formula": "C3H2KN5O5", "space_group": "P2_1/c", "property": "relaxed structure and formation energy", "method": {"name": "r²SCAN+rVV10", "program": "dft", "known_error": "On molecular and organic crystals with hydrogen in our tests, none with a Hubbard U, it put 14 formation energies 0.1 eV per atom below their measured enthalpies, and made volumes 5% too small, on average. Its competing phases and elements may have used any of our builds. Put on one zero, their energies agreed within 0.13 meV per atom in nine of ten, but about one magnetic run in fifty ended in another state."}, "notes": ["The hull is built from a list of measured and predicted phases of these elements, in the same method. Most of those were relaxed by a learned potential and then loosely by DFT, which in a few left the potential's cell as it was.", "An organic compound can lie far above the hull and still keep, since its bonds change only over high barriers.", "The groups are judged by their atoms' distances, and leave out bonds to metals.", "A label such as C1 counts that element's sites, in the structure's order.", "The formation energy is relative to bcc K, graphite, O₂ molecules, N₂ molecules and H₂ molecules.", "Our list of phases has no other structure of this formula, so none was compared.", "The gap in r²SCAN+rVV10 is typically 20 to 30% too narrow, by our tests."], "structure": {"cell": {"a": 10.255, "b": 7.328, "c": 9.668, "beta": 102.33}, "sites": [["K", "4e", 0.0964, 0.0997, 0.1911], ["C", "4e", 0.2203, 0.5305, 0.1083], ["C", "4e", 0.246, 0.5354, 0.2612], ["C", "4e", 0.3485, 0.6031, 0.4702], ["O", "4e", 0.0508, 0.7289, 0.098], ["O", "4e", 0.0936, 0.6374, 0.8991], ["O", "4e", 0.3081, 0.0617, 0.4177], ["O", "4e", 0.3518, 0.636, 0.3334], ["O", "4e", 0.4041, 0.1414, 0.6307], ["N", "4e", 0.1187, 0.6352, 0.0306], ["N", "4e", 0.1846, 0.0483, 0.8456], ["N", "4e", 0.2496, 0.0054, 0.9833], ["N", "4e", 0.3127, 0.0606, 0.5466], ["N", "4e", 0.4398, 0.6835, 0.57], ["H", "4e", 0.4519, 0.6432, 0.6718], ["H", "4e", 0.5143, 0.7551, 0.5409]], "relaxed_in": "r²SCAN+rVV10", "before_relaxation": {"source": "a measured one from the Crystallography Open Database", "space_group": "P2_1/c", "cell": {"a": 10.277, "b": 7.563, "c": 9.678, "beta": 102.06}, "sites": [["K", "4e", 0.0945, 0.1001, 0.1906], ["C", "4e", 0.2208, 0.5288, 0.108], ["C", "4e", 0.2464, 0.5323, 0.2611], ["C", "4e", 0.3457, 0.5999, 0.4697], ["O", "4e", 0.0557, 0.7268, 0.101], ["O", "4e", 0.0955, 0.6373, 0.9009], ["O", "4e", 0.3062, 0.0621, 0.4159], ["O", "4e", 0.3503, 0.6329, 0.3331], ["O", "4e", 0.4032, 0.1383, 0.6278], ["N", "4e", 0.1213, 0.6332, 0.0322], ["N", "4e", 0.1857, 0.051, 0.8438], ["N", "4e", 0.2496, 0.0064, 0.9837], ["N", "4e", 0.3119, 0.0601, 0.5448], ["N", "4e", 0.4362, 0.6802, 0.5694], ["H", "4e", 0.4467, 0.64, 0.658], ["H", "4e", 0.494, 0.744, 0.544]]}}, "values": {"formation_energy_eV_per_atom": -0.366, "energy_above_hull_meV_per_atom": 577, "cohesive_energy_eV_per_atom": 4.55, "band_gap_eV": 2.16, "gap_is_direct": true, "least_direct_gap_eV": 2.16, "density_g_per_cm3": 2.13, "volume_Å3_per_atom": 11.09, "magnetic_order": "none", "covalent_groups_of_non_metals_per_formula_unit": {"C3H2N5O5": 1}, "dimensions_of_bonding": 2, "is_polar": false, "nearest_neighbours_Å": {"N–H": 1.01, "O–N": 1.24, "C–N": 1.29, "C–O": 1.35, "K–O": 2.66}, "neighbours": {"K": "6 O at 2.66 to 3.14 Å and 3 N (1 at 2.89, 1 at 3.02 and 1 at 3.03 Å) [1 more N at 3.35 Å]", "C1": "2 N at 1.38 and 1.39 Å and 1 C at 1.44 Å", "C2": "1 N at 1.29 Å, 1 O at 1.37 Å and 1 C at 1.44 Å", "C3": "2 N at 1.32 and 1.33 Å and 1 O at 1.35 Å", "O1": "1 N at 1.25 Å and 3 K (1 at 2.87, 1 at 2.94 and 1 at 3.14 Å)", "O2": "1 N at 1.24 Å and 2 K at 2.66 and 2.75 Å", "O3": "1 N at 1.24 Å and 1 K at 2.75 Å", "O4": "2 C at 1.35 and 1.37 Å (103° apart)", "O5": "1 N at 1.25 Å", "N1 and N4": "2 O at 1.24 to 1.25 Å (120 to 121° apart) and 1 C at 1.38 to 1.39 Å", "N2": "1 C at 1.29 Å, 1 N at 1.39 Å (C–N–N 107°) and 2 K at 3.02 and 3.03 Å", "N3": "1 C at 1.32 Å, 1 N at 1.39 Å (C–N–N 105°) and 1 K at 2.89 Å", "N5": "2 H at 1.01 Å (119° apart) and 1 C at 1.33 Å", "H1 and H2": "1 N at 1.01 Å, facing 1 O at 2.15 Å (N–H···O 142 to 147°)"}, "lowest_mixture_of_other_formulas": [{"formula": "KHCO3", "space_group": "P-1", "share_of_atoms": 0.375, "formation_energy_eV_per_atom": -1.664, "structure_is_from": "the Materials Project"}, {"formula": "N2", "space_group": "P4_2/mnm", "share_of_atoms": 0.25, "formation_energy_eV_per_atom": -0.047, "structure_is_from": "the Materials Project"}, {"formula": "C3H3O3N3", "space_group": "C2/c", "share_of_atoms": 0.25, "formation_energy_eV_per_atom": -0.711, "structure_is_from": "the Materials Project"}, {"formula": "CO2", "space_group": "Pa-3", "share_of_atoms": 0.094, "formation_energy_eV_per_atom": -1.384, "structure_is_from": "the Materials Project"}, {"formula": "C", "share_of_atoms": 0.031}], "energy_above_that_mixture_meV_per_atom": 577}, "measured": ["The calculation began from the structure of COD 7125621 (doi:10.1039/c9cc08182h).", "Measured: volume 11.49 Å³/atom (173 K, diffraction)."], "notes_on_the_results": {"notes": ["DFT reaches this structure both by itself and after a learned potential has taken the relaxation's first steps. No distortion of lower symmetry was looked for, except any that an order of spins or orbitals brings, so the crystal may be unstable against one.", "The strongest bonds, judged by their lengths, form layers, and the shortest contact between those is O–H at 2.15 Å. Between atoms other than H it is O–O at 2.95 Å.", "No moments survive from a start with parallel spins.", "The band gap is direct, at Γ."]}, "run_times": {"relaxation_and_ground_state": ["The learned potential PET-MAD, first guess at the structure, which DFT may not use (64 atoms): 24 s on 4 vCPUs (AMD EPYC).", "r²SCAN+rVV10 single point, 2 runs (64 atoms, 18 k-points, spin-polarised): 16 to 18 s each on 16 vCPUs (AMD EPYC).", "r²SCAN+rVV10 relaxation, 3 runs (64 atoms): from 23 s (54 k-points, 2 steps) to 45 s (18 k-points, 15 steps) on 16 vCPUs (AMD EPYC), summing to 94 s.", "r²SCAN+rVV10 single point with band energies, 2 runs (64 atoms, 18 k-points): 12 s (bands at 5 k-points) and 24 s (bands at 44 k-points) on 16 vCPUs (AMD EPYC).", "Together these used 45 vCPU-minutes."]}}